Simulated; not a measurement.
{"formula": "C28H30N4O4", "space_group": "P-1", "property": "effective masses", "method": {"name": "r²SCAN+rVV10 without spin–orbit coupling or phonons, as the bare bands' conductivity masses, averaged over each edge's carriers at 300 K", "program": "The DFT code and BoltzTraP2 26.3.1"}, "notes": ["A carrier's mass is the harmonic mean over directions.", "The distance to the next band is the least at one k-point, among the states within 0.1 eV of the edge.", "Values are capped at 50 mₑ. A heavier mass is only rough, and the interpolation's noise can make it far too light.", "Coordinates of k are in the reciprocal axes of the conventional cell.", "The remaining notes are on the crystal's structure and ground state.", "In a crystal of molecules, the gap in r²SCAN+rVV10 was typically 35 to 45% narrower than by G₀W₀ in our tests."], "caution": "Some of these results are doubtful; see the notes after them.", "values": {"electron_mass_mₑ": 2.8, "electron_masses_by_direction_mₑ": {"at 8° from c": 1.2, "at 19° from the normal to the bc plane": 5.0, "at 19° from b": 17}, "electron_density_of_states_mass_mₑ": 3.5, "effective_density_of_conduction_states_at_300_K_per_cm3": 1.6e+20, "conduction_bottom_at": "Γ", "distance_to_the_next_conduction_band_eV": 0.3, "hole_mass_mₑ": 4.7, "hole_masses_by_direction_mₑ": {"along [1−11]": 1.6, "at 3° from [110]": "over 50", "at 19° from [10−1]": "over 50"}, "hole_density_of_states_mass_mₑ": 8.9, "effective_density_of_valence_states_at_300_K_per_cm3": 6.7e+20, "valence_top_at": "zone-boundary point k = (0, 0.5, 0.5)", "distance_to_the_next_valence_band_eV": 0.25}, "structure": {"cell": {"a": 6.881, "b": 9.062, "c": 9.724, "alpha": 80.67, "beta": 78.1, "gamma": 81.09}, "sites": [["C", "2i", -0.0067, 0.0365, 0.2396], ["C", "2i", 0.0448, 0.8777, 0.2509], ["C", "2i", 0.0982, 0.1174, 0.3072], ["C", "2i", 0.1579, 0.8964, 0.839], ["C", "2i", 0.1941, 0.1487, 0.8747], ["C", "2i", 0.2132, 0.7297, 0.8619], ["C", "2i", 0.2511, 0.9917, 0.8934], ["C", "2i", 0.24, 0.0416, 0.382], ["C", "2i", 0.2767, 0.8831, 0.3861], ["C", "2i", 0.301, 0.2515, 0.9299], ["C", "2i", 0.3109, 0.4608, 0.1992], ["C", "2i", 0.3016, 0.5651, 0.5358], ["C", "2i", 0.3495, 0.4096, 0.5569], ["C", "2i", 0.4533, 0.654, 0.4785], ["H", "2i", 0.0516, 0.5886, 0.2139], ["H", "2i", 0.0659, 0.2393, 0.2988], ["H", "2i", 0.0816, 0.6703, 0.8988], ["H", "2i", 0.1473, 0.6134, 0.5634], ["H", "2i", 0.3122, 0.699, 0.939], ["H", "2i", 0.2258, 0.3667, 0.9186], ["H", "2i", 0.2329, 0.3385, 0.6015], ["H", "2i", 0.3087, 0.2145, 0.0415], ["H", "2i", 0.3235, 0.0977, 0.4366], ["H", "2i", 0.3683, 0.9457, 0.9536], ["H", "2i", 0.2896, 0.6879, 0.7628], ["H", "2i", 0.375, 0.4808, 0.0856], ["H", "2i", 0.3688, 0.5351, 0.2548], ["H", "2i", 0.3619, 0.3443, 0.2383], ["H", "2i", 0.4549, 0.2513, 0.8708], ["O", "2i", 0.0994, 0.4796, 0.2241], ["O", "2i", 0.4175, 0.8113, 0.462], ["N", "2i", 0.047, 0.2117, 0.8073], ["N", "2i", 0.1884, 0.8043, 0.3221]], "relaxed_in": "r²SCAN+rVV10", "starting_structure": "a measured one from the Crystallography Open Database"}, "ground_state": {"method": "r²SCAN+rVV10", "program": "dft", "energy_above_hull_meV_per_atom": 179, "magnetic_order": "none"}, "notes_on_the_results": {"notes": ["Holes, whose edge lies at the zone-boundary point k = (0, 0.5, 0.5): 1.61 mₑ along [1−11], 86 at 3° from [110] and 96 at 19° from [10−1], with a harmonic mean of 4.67. Their density-of-states mass, with all bands and valleys, is 8.90 mₑ. At the edge's own wavevector, the next band lies 0.36 eV lower. Among the states within 0.1 eV of the edge, that vertical distance falls to about 0.25 eV.", "The remaining notes are on the crystal's structure and ground state.", "Its volume ends 9% smaller than in the measured structure from which it began. The calculation leaves out thermal and zero-point expansion."], "on_the_method": {"known_error": "We have no test on crystals of molecules or on bands as narrow as its holes', whose masses depend strongly on the functional, and whose real carriers often hop as small polarons."}}, "run_times": {"this_property": ["r²SCAN+rVV10 single point with band energies, 5 runs (66 atoms, 18 k-points): from 41 s (bands at 50 k-points) to 1.9 min (bands at 320 k-points) on 16 vCPUs (Intel Xeon), summing to 5.5 min.", "BoltzTraP2, band interpolation and Boltzmann transport (66 atoms, 5 bands, 580 irreducible k-points): 5 s on 4 vCPUs (Intel Xeon).", "Together these used 89 vCPU-minutes."]}}